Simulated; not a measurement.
{"formula": "CoPt", "space_group": "R-3m", "property": "electric field gradients and quadrupole couplings", "method": {"name": "r²SCAN", "program": "dft", "known_error": "These runs use the DFT code's usual PAW data, as the ground state did."}, "notes": ["The gradients are for atoms at rest. Vzz is the tensor's principal value of largest size. A coupling is the size of eQVzz/h, for the isotope's tabulated quadrupole moment Q (Stone, IAEA, INDC(NDS)-0833, 2021).", "Spin–orbit coupling is left out, which can move the gradients at and beside Pt. In our tests it moved some heavy elements' by next to nothing, and Bi's in Bi₂Se₃ by over half.", "We haven't compared a gradient at Pt with measurement, so the known error doesn't cover it.", "The gradients are those of the magnetic state, whose order, uneven filling of the orbitals or slight distortion can give a site a gradient or an asymmetry that the structure's symmetry forbids. Where it makes a site's atoms differ, the largest is given. An NQR line leaves out the hyperfine field of that order, which would split it.", "The remaining notes are on the crystal's structure and ground state.", "r²SCAN puts the magnetic metals Cr, Fe and Co too low in energy beside many of their compounds, so one that has been made can seem unstable, most of all where that element is among its competing phases.", "r²SCAN can give a metal moments that are too large, or that the real one lacks, and can choose the wrong order."], "caution": "Some of these results are doubtful; see the notes after them.", "values": {"sites": {"Co": {"Vzz_1e21_V_per_m2": 2.32, "asymmetry": 0.0, "isotope": "59Co", "quadrupole_coupling_size_MHz": 23.6, "highest_NQR_line_MHz": 5.05}, "Pt": {"Vzz_1e21_V_per_m2": 1.53, "asymmetry": 0.0, "Vzz_axis": "along c"}}}, "structure": {"cell": {"a": 2.686, "c": 12.856}, "sites": [["Co", "3a", 0, 0, 0], ["Pt", "3b", 0, 0, 0.5]], "relaxed_in": "r²SCAN", "starting_structure": "a calculated one from the Materials Project"}, "ground_state": {"method": "r²SCAN", "program": "dft", "energy_above_hull_meV_per_atom": 87, "magnetic_order": "ferromagnetic"}, "notes_on_the_results": {"notes": ["By Löwdin's projections in the DFT code, Pt's d orbitals hold 8.98 electrons, and dxy + dx²−y² − (dxz + dyz)/2 − dz² is −0.10, with z along the axis of Vzz. These counts move charge from anions to cations, so they compare only between sites with like neighbours, and to about 0.03 electron. A positive imbalance makes Vzz more positive, but uneven p orbitals, which aren't counted, often outweigh it.", "The gradient at Pt is what is left of large parts that cancel.", "At Co, a coarser mesh of k-points may change the gradient by up to a quarter, or by 0.04 × 10²¹ V/m² where it is small.", "The remaining notes are on the crystal's structure and ground state.", "Another structure of this formula, a measured one (COD 1525472) in space group P4/mmm, lies 85 meV per atom below the crystal."]}, "run_times": {"this_property": ["r²SCAN single point with electric field gradients (2 atoms, 37,044 k-points, spin-polarised): 70 s on 16 vCPUs (Intel Xeon).", "r²SCAN single point with electric field gradients on a coarser k-mesh as a check (2 atoms, 16,384 k-points, spin-polarised): 85 s on 4 vCPUs (Intel Xeon).", "r²SCAN single point (2 atoms, 8,788 k-points, spin-polarised): 2.0 min on 4 vCPUs (Intel Xeon).", "Together these used 32 vCPU-minutes."]}}